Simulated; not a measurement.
{"formula": "C16H16N2O2S2", "space_group": "C2/c", "property": "band gap", "method": {"name": "HSE06, without phonons or spin–orbit coupling, but for the values that name the coupling", "program": "dft", "known_error": "In our tests on crystals of molecules or rare-gas atoms, HSE06's gap was 2 to 4.6 eV narrower than our G₀W₀'s and 3.8 narrower than one measured band gap, though 0.3 above one edge of absorption."}, "notes": ["HSE06's band edges were sought on its k-mesh, at points where the ground state's bands lie at or near their edges, and where its own levels pointed to a narrower gap. So a place that symmetry doesn't fix is usually taken from those bands, and is only rough.", "Coordinates of k are in the reciprocal axes of the conventional cell."], "structure": {"cell": {"a": 15.306, "b": 9.426, "c": 11.113, "beta": 107.65}, "sites": [["C", "8f", 0.0413, 0.1321, 0.1165], ["C", "8f", 0.1095, 0.2653, 0.9816], ["C", "8f", 0.1314, 0.4493, 0.2849], ["C", "8f", 0.1556, 0.4419, 0.7167], ["C", "8f", 0.1917, 0.4066, 0.4002], ["C", "8f", 0.1988, 0.0788, 0.1222], ["C", "8f", 0.2229, 0.0293, 0.5531], ["C", "8f", 0.2405, 0.3762, 0.7634], ["H", "8f", 0.0386, 0.2844, 0.9268], ["H", "8f", 0.066, 0.3961, 0.2482], ["H", "8f", 0.1087, 0.407, 0.6273], ["H", "8f", 0.1486, 0.2333, 0.9189], ["H", "8f", 0.1395, 0.3623, 0.031], ["H", "8f", 0.1745, 0.0622, 0.4644], ["H", "8f", 0.1714, 0.3223, 0.4524], ["H", "8f", 0.2399, 0.21, 0.2875], ["O", "8f", 0.0287, 0.202, 0.4128], ["N", "8f", 0.1129, 0.1506, 0.0714], ["S", "8f", 0.0602, 0.0155, 0.7299]], "relaxed_in": "r²SCAN+rVV10", "starting_structure": "a measured one from the Crystallography Open Database"}, "values": {"band_gap_eV": 4.81, "gap_type": "indirect, but nearly direct", "valence_top_at": "near k = (0, 0.44, 0)", "conduction_bottom_at": "near k = (0.5, 0, 0.17)", "least_direct_gap_eV": 4.83, "least_direct_gap_at": "near k = (0.42, 0.06, 0.25)", "band_gap_with_spin_orbit_eV": 4.81}, "ground_state": {"method": "r²SCAN+rVV10", "program": "dft", "energy_above_hull_meV_per_atom": 189, "band_gap_eV": 3.92, "magnetic_order": "none"}, "notes_on_the_results": {"notes": ["Spin–orbit coupling doesn't change the gap in r²SCAN on this structure, and so is taken not to change HSE06's.", "The remaining notes are on the crystal's structure and ground state.", "Its volume ends 8% smaller than in the measured structure from which it began. The calculation leaves out thermal and zero-point expansion."]}, "run_times": {"this_property": ["HSE06 single point with band energies (76 atoms, 9 k-points, bands at 9 k-points): 54 s on 16 vCPUs (Intel Xeon).", "r²SCAN single point, 2 runs (76 atoms): 8 s (18 k-points) and 58 s (72 k-points) on 16 vCPUs.", "r²SCAN single point with band energies, 2 runs (76 atoms, 18 k-points): 32 s (bands at 53 k-points) and 39 s (bands at 52 k-points) on 16 vCPUs.", "r²SCAN+SOC single point with band energies (76 atoms, 18 k-points, with a search for the band edges over many further k-points): 41 s on 16 vCPUs (Intel Xeon).", "Together these used 62 vCPU-minutes.", "Of these, the runs added for a study of the band edges with spin–orbit coupling (methods run: r²SCAN, r²SCAN+SOC) used 47 vCPU-minutes.", "A calculation may also rest on runs that weren't added for it."]}}